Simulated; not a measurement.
{"material": "amorphous Ca₀.₆Ta₀.₄O₁.₆ on GaN", "family": "amorphous insulators on GaN and silicon carbide", "design": {"channel": "GaN", "host": "Ca", "guest": "Ta", "share": 0.4, "nitrogen": 0}, "what": "one cell of amorphous Ca₀.₆Ta₀.₄O₁.₆", "formula": "Ca24Ta16O64", "method": "Quenched from the melt with the learned potential PET-MAD, which also gave the vibrations, and relaxed with its cell in r²SCAN (our DFT code). The gap with vibrations is from one snapshot, so its difference from the gap at rest is noisy. A gap is at Γ. It passes over one filled level for every 20 anions, and up to as many empty ones that are spread over fewer than ten atoms. The optical permittivity is from r²SCAN in VASP.", "check_against_measurements": {"summary": "Barriers for holes were compared with 18 photoemission values from three groups, mostly of simple oxides on GaN. A change of insulator within one group's values was 0.63 eV off, against 1.03 eV for predicting no change, but among the metal oxides alone it was hardly better than predicting no change. Barriers for electrons failed the same check (1.6 eV off, no better than no change), and oxynitrides, the interface's own dipole and the other properties are unchecked.", "properties": {"barrier for holes": {"bar": "missed, with an error in a change of 0.63 eV, where 0.5 was allowed and predicting no change gives 1.03", "least_change_taken_as_resolved": "0.65 eV"}}, "failed": {"barrier for electrons": "an error in a change of 1.63 eV, against a bar of 0.50 and 1.60 for predicting no change"}}, "known_limit": "Against 12 measured cases on GaN and SiC, ten of this method's conduction edges were within about 0.8 eV, as often high as low. MgO's was about 3 eV too low, and that of an oxide of Al and Ti 1.5 eV too high. So a change in the barrier for electrons between insulators was no better than predicting none.", "caveats": ["By our own rule, a cell is partly crystallised if its cations' strongest Bragg peak is over half a perfect crystal's. Glassy ones have 0.15 to 0.4 of it, and some lie between.", "The hybrid's gaps of these glasses can miss those of real films by about 2 eV either way. Silica's is 9.9 eV against a measured 8.9 (Afanas'ev and Stesmans, 2000), and MgO's barriers on GaN are 2.3 eV for holes and 0.1 for electrons, against a measured 1.2 and 2.8 (Supardan and colleagues, 2019)."], "quench_ps": 14.1, "partly_crystallised": false, "density_g_cm3": 5.381, "optical_permittivity_zz": 3.441, "gap_ev": {"r2scan": 4.758, "hse06": 5.856, "dielectric_dependent_pbe0": 7.016, "dielectric_dependent_pbe0_with_vibrations": 6.715}, "cations": {"Ca": {"anions_around": 6.25, "median_bond_angstrom": 2.382}, "Ta": {"anions_around": 5.5, "median_bond_angstrom": 1.923}}, "largest_force_left_ev_angstrom": 0.028, "structure_from_learned_potential": {"lattice_angstrom": [[11.518, 0.0, 0.0], [0.0, 11.518, 0.0], [0.0, 0.0, 11.518]], "sites_fractional": [["Ca", 0.4711, 0.5002, 0.6899], ["O", 0.2376, 0.7167, 0.5954], ["O", 0.9486, 0.4751, 0.1353], ["Ca", 0.1075, 0.4079, 0.2575], ["Ta", 0.2334, 0.1171, 0.2452], ["O", 0.3126, 0.3819, 0.2296], ["O", 0.8737, 0.3501, 0.514], ["Ta", 0.6625, 0.574, 0.8704], ["O", 0.647, 0.1333, 0.5481], ["O", 0.8916, 0.9612, 0.3272], ["O", 0.5424, 0.6195, 0.2733], ["Ta", 0.5408, 0.9853, 0.8415], ["O", 0.3301, 0.7643, 0.3405], ["O", 0.1004, 0.2003, 0.8638], ["Ta", 0.8825, 0.9699, 0.1628], ["Ca", 0.323, 0.584, 0.2232], ["Ta", 0.9699, 0.6453, 0.1526], ["O", 0.7295, 0.6949, 0.9476], ["Ca", 0.292, 0.3649, 0.4995], ["Ca", 0.7924, 0.5018, 0.6176], ["O", 0.9967, 0.8204, 0.1703], ["Ca", 0.0259, 0.9997, 0.4666], ["Ca", 0.9867, 0.1807, 0.0282], ["O", 0.1787, 0.2149, 0.657], ["O", 0.6437, 0.6071, 0.7111], ["O", 0.7105, 0.4399, 0.3264], ["O", 0.1163, 0.211, 0.1861], ["Ta", 0.0976, 0.0705, 0.7472], ["O", 0.2778, 0.7056, 0.8484], ["O", 0.9568, 0.6108, 0.6527], ["O", 0.5031, 0.1134, 0.7537], ["O", 0.7872, 0.4687, 0.8152], ["Ca", 0.3111, 0.0961, 0.5412], ["Ca", 0.616, 0.1008, 0.1336], ["O", 0.2621, 0.5402, 0.4157], ["Ta", 0.719, 0.306, 0.88], ["O", 0.449, 0.9669, 0.495], ["O", 0.5722, 0.1618, 0.334], ["Ta", 0.5745, 0.2477, 0.6539], ["Ca", 0.6588, 0.7302, 0.1385], ["O", 0.8565, 0.309, 0.971], ["Ca", 0.7603, 0.389, 0.1438], ["Ca", 0.2784, 0.8552, 0.7247], ["Ta", 0.201, 0.334, 0.7953], ["Ta", 0.5994, 0.5344, 0.3944], ["O", 0.974, 0.986, 0.0229], ["Ca", 0.1502, 0.5924, 0.738], ["O", 0.1818, 0.0109, 0.359], ["O", 0.5692, 0.9367, 0.271], ["Ta", 0.9552, 0.7688, 0.6631], ["Ca", 0.1653, 0.8298, 0.2559], ["Ca", 0.3033, 0.1099, 0.9743], ["Ca", 0.413, 0.8883, 0.1513], ["O", 0.3253, 0.2824, 0.8853], ["O", 0.8303, 0.1276, 0.1593], ["O", 0.4732, 0.0023, 0.9899], ["O", 0.9693, 0.1365, 0.5964], ["O", 0.6316, 0.2086, 0.9705], ["O", 0.9576, 0.996, 0.7741], ["O", 0.2343, 0.9906, 0.135], ["O", 0.1063, 0.3276, 0.4427], ["O", 0.7045, 0.6345, 0.476], ["O", 0.1669, 0.9867, 0.6208], ["O", 0.9841, 0.6707, 0.9912], ["O", 0.4927, 0.576, 0.8759], ["O", 0.7522, 0.9011, 0.1004], ["O", 0.4984, 0.7578, 0.0351], ["Ta", 0.0126, 0.2958, 0.5714], ["O", 0.278, 0.4422, 0.6886], ["O", 0.2741, 0.7518, 0.0869], ["Ta", 0.4409, 0.2915, 0.2729], ["Ta", 0.5803, 0.0087, 0.4186], ["O", 0.2028, 0.9903, 0.8504], ["O", 0.7402, 0.2186, 0.743], ["O", 0.4266, 0.2583, 0.5953], ["O", 0.4828, 0.8624, 0.7539], ["O", 0.6933, 0.9122, 0.4909], ["O", 0.5551, 0.3221, 0.164], ["O", 0.0363, 0.3887, 0.7008], ["O", 0.1104, 0.6184, 0.236], ["O", 0.8253, 0.6708, 0.2271], ["O", 0.0679, 0.7855, 0.7774], ["Ca", 0.4686, 0.379, 0.9853], ["Ca", 0.6183, 0.7709, 0.6153], ["O", 0.6584, 0.4503, 0.9895], ["O", 0.1418, 0.4524, 0.8874], ["O", 0.3816, 0.158, 0.1643], ["O", 0.476, 0.6237, 0.5252], ["Ca", 0.8198, 0.7857, 0.3931], ["O", 0.5662, 0.3559, 0.7918], ["Ca", 0.9553, 0.4781, 0.9244], ["Ca", 0.7923, 0.04, 0.6682], ["Ta", 0.3278, 0.6717, 0.4725], ["Ca", 0.7192, 0.2723, 0.4235], ["O", 0.63, 0.3816, 0.5683], ["O", 0.6989, 0.9773, 0.839], ["O", 0.3532, 0.5284, 0.0455], ["O", 0.4792, 0.4055, 0.3937], ["Ca", 0.8387, 0.8626, 0.9084], ["O", 0.3211, 0.1976, 0.3735], ["O", 0.8061, 0.8136, 0.7055], ["Ta", 0.3747, 0.6697, 0.9739], ["Ca", 0.1183, 0.8369, 0.9736], ["O", 0.9765, 0.8203, 0.5109]]}, "structure_after_r2scan": {"lattice_angstrom": [[11.877, 0.056, -0.274], [0.056, 11.058, -0.667], [-0.274, -0.667, 11.517]], "sites_fractional": [["Ca", 0.4364, 0.5667, 0.7187], ["O", 0.2617, 0.6907, 0.5894], ["O", 0.9645, 0.4851, 0.1223], ["Ca", 0.1044, 0.4367, 0.2816], ["Ta", 0.1918, 0.1431, 0.2405], ["O", 0.2733, 0.2993, 0.2214], ["O", 0.8849, 0.3493, 0.5136], ["Ta", 0.6579, 0.5651, 0.8779], ["O", 0.6687, 0.152, 0.5169], ["O", 0.823, 0.0238, 0.3564], ["O", 0.5383, 0.5867, 0.2864], ["Ta", 0.5528, 0.0133, 0.8077], ["O", 0.3215, 0.7829, 0.3544], ["O", 0.0947, 0.2236, 0.855], ["Ta", 0.8497, 0.9945, 0.1849], ["Ca", 0.3866, 0.4675, 0.2197], ["Ta", 0.9476, 0.66, 0.1634], ["O", 0.7113, 0.6963, 0.9738], ["Ca", 0.3027, 0.3683, 0.4954], ["Ca", 0.8103, 0.5218, 0.6285], ["O", 0.9419, 0.8463, 0.238], ["Ca", 0.0152, 0.9931, 0.4439], ["Ca", 0.0006, 0.1739, 0.0345], ["O", 0.184, 0.2191, 0.6574], ["O", 0.6289, 0.6124, 0.7297], ["O", 0.7069, 0.4085, 0.3159], ["O", 0.0563, 0.2324, 0.2304], ["Ta", 0.1072, 0.0761, 0.7344], ["O", 0.3195, 0.6924, 0.8378], ["O", 0.9863, 0.6244, 0.6056], ["O", 0.5254, 0.1277, 0.7037], ["O", 0.7963, 0.4733, 0.8247], ["Ca", 0.3466, 0.0958, 0.5616], ["Ca", 0.6159, 0.1077, 0.0922], ["O", 0.274, 0.5269, 0.3755], ["Ta", 0.7353, 0.3039, 0.8744], ["O", 0.4737, 0.9806, 0.4526], ["O", 0.5748, 0.1212, 0.297], ["Ta", 0.5941, 0.2753, 0.6303], ["Ca", 0.6321, 0.7091, 0.1535], ["O", 0.8691, 0.2971, 0.9639], ["Ca", 0.7958, 0.4043, 0.1491], ["Ca", 0.2829, 0.8514, 0.733], ["Ta", 0.2103, 0.3427, 0.8043], ["Ta", 0.6086, 0.5065, 0.4064], ["O", 0.9398, 0.981, 0.0478], ["Ca", 0.1524, 0.5896, 0.7216], ["O", 0.1509, 0.0133, 0.3238], ["O", 0.6248, 0.8639, 0.302], ["Ta", 0.9662, 0.782, 0.6708], ["Ca", 0.1614, 0.8174, 0.246], ["Ca", 0.3199, 0.1183, 0.996], ["Ca", 0.4283, 0.8951, 0.2494], ["O", 0.3295, 0.2772, 0.8853], ["O", 0.8083, 0.163, 0.1764], ["O", 0.4833, 0.0232, 0.9502], ["O", 0.9848, 0.1382, 0.5943], ["O", 0.6436, 0.1849, 0.9242], ["O", 0.9757, 0.985, 0.7594], ["O", 0.1624, 0.069, 0.0855], ["O", 0.1147, 0.3526, 0.4625], ["O", 0.7096, 0.6269, 0.4824], ["O", 0.183, 0.9806, 0.6123], ["O", 0.966, 0.7033, 0.0128], ["O", 0.5006, 0.5739, 0.9118], ["O", 0.7248, 0.9276, 0.1066], ["O", 0.4648, 0.7713, 0.0859], ["Ta", 0.0231, 0.3058, 0.5752], ["O", 0.2839, 0.4379, 0.6975], ["O", 0.2334, 0.773, 0.067], ["Ta", 0.4375, 0.2153, 0.2783], ["Ta", 0.6211, 0.9961, 0.422], ["O", 0.206, 0.0085, 0.8459], ["O", 0.7533, 0.2303, 0.7212], ["O", 0.447, 0.2802, 0.5795], ["O", 0.4764, 0.8834, 0.719], ["O", 0.7009, 0.9101, 0.531], ["O", 0.4778, 0.2696, 0.1327], ["O", 0.0349, 0.411, 0.7125], ["O", 0.0729, 0.6485, 0.2679], ["O", 0.8033, 0.6388, 0.2212], ["O", 0.0936, 0.7802, 0.7778], ["Ca", 0.4813, 0.3763, 0.9632], ["Ca", 0.6367, 0.7745, 0.6397], ["O", 0.6714, 0.4357, 0.9978], ["O", 0.1597, 0.4818, 0.8936], ["O", 0.3606, 0.0707, 0.1891], ["O", 0.4771, 0.6101, 0.5194], ["Ca", 0.8013, 0.7795, 0.3937], ["O", 0.5875, 0.3751, 0.784], ["Ca", 0.9743, 0.4735, 0.9192], ["Ca", 0.8151, 0.0437, 0.651], ["Ta", 0.3387, 0.6641, 0.4552], ["Ca", 0.7694, 0.2341, 0.3808], ["O", 0.6425, 0.4048, 0.548], ["O", 0.6988, 0.9521, 0.7993], ["O", 0.3487, 0.5283, 0.0535], ["O", 0.4755, 0.3713, 0.3682], ["Ca", 0.8141, 0.8481, 0.9263], ["O", 0.318, 0.1808, 0.3874], ["O", 0.8311, 0.7555, 0.7357], ["Ta", 0.3539, 0.6782, 0.9987], ["Ca", 0.1021, 0.8802, 0.9653], ["O", 0.9339, 0.8581, 0.5343]]}, "run_times": ["r²SCAN and HSE06 on the channel's crystal in our DFT code (4 atoms): 11 s on 16 vCPUs (Intel Xeon).", "melt, quench and vibrations of the glass with PET-MAD, 6 runs (104 atoms): 1,670 to 2,508 s each on 4 vCPUs (AMD EPYC).", "r²SCAN relaxation of the glass in our DFT code, 6 runs (104 atoms): 257 to 1,081 s each on 16 vCPUs (AMD EPYC, Intel Xeon).", "levels of the glass in our DFT code, once with HSE06 and twice with dielectric-dependent PBE0, 6 runs (104 atoms): 251 to 654 s each on 16 vCPUs (AMD EPYC, Intel Xeon).", "melt and quench of the insulator on the channel with PET-MAD, 10 runs (281 atoms): 1,226 to 1,910 s each on 16 vCPUs (AMD EPYC, Intel Xeon).", "r²SCAN relaxation of the stack in our DFT code, 10 runs (371 atoms): 450 to 1,004 s each on 16 vCPUs (AMD EPYC, Intel Xeon)."]}